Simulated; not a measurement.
{"formula": "K3Ho(PO4)2", "space_group": "P2_1/m", "property": "electronic permittivity and Born charges", "method": {"name": "HSE06 perturbation theory, with the ions held, on the structure from r²SCAN", "program": "our DFT code", "known_error": "In our tests of HSE06 on 19 crystals without moments, the electronic permittivity was typically 2% from the measured one, and at worst 35% too low, but no tested crystal had 4f in the core."}, "notes": ["The indices and the reflectance, at normal incidence, hold well below the gap and above the vibrations, and the polarisability is by Clausius and Mossotti's relation. A single permittivity is a mean over directions, and the single index and the reflectance follow from the mean electronic permittivity. The principal indices are listed lowest first, and the birefringence is their spread.", "Tensors have x along a and y in the plane of a and b, and a Born tensor is that of the atom at its site's listed position, with a row for each direction of the field. An element's sites are numbered in the structure's order.", "The structure's stability wasn't tested in HSE06.", "The remaining notes are on the crystal's structure and ground state.", "Ho is calculated as trivalent, with its 4f electrons held in the core, so their moment and levels are left out. Its PAW file is pslibrary's, regenerated with an added f projector that was set by agreement with VASP.", "The gap in r²SCAN is usually too narrow, but the 4f levels that are left out, above all Pr's and Tb's, can really lie inside a wide gap, and make the real one narrower still."], "structure": {"cell": {"a": 7.363, "b": 5.608, "c": 9.327, "beta": 90.79}, "sites": [["K", "2e", 0.0041, 0.25, 0.1909], ["K", "2e", 0.2975, 0.25, 0.9192], ["K", "2e", 0.8652, 0.25, 0.5884], ["Ho", "2e", 0.5066, 0.25, 0.2888], ["P", "2e", 0.316, 0.25, 0.5729], ["P", "2e", 0.728, 0.25, 0.9096], ["O", "2e", 0.2171, 0.25, 0.4253], ["O", "2e", 0.5193, 0.25, 0.5391], ["O", "2e", 0.6697, 0.25, 0.0682], ["O", "2e", 0.9344, 0.25, 0.8971], ["O", "4f", 0.2646, 0.0257, 0.66], ["O", "4f", 0.3505, 0.5256, 0.166]], "relaxed_in": "r²SCAN", "starting_structure": "a calculated one from the Materials Project"}, "values": {"electronic_permittivity": 2.62, "refractive_index": 1.62, "principal_refractive_indices": [1.596, 1.626, 1.635], "birefringence": 0.038, "reflectance_below_the_gap": 0.056, "electronic_polarisability_Å3_per_formula_unit": 16.1, "electronic_permittivity_tensor": [[2.55, 0, 0.01], [0, 2.64, 0], [0.01, 0, 2.67]], "born_charges_e": [{"site": "K1", "mean": 1.25, "tensor": [[1.37, 0, 0.09], [0, 1.17, 0], [0.08, 0, 1.2]]}, {"site": "K2", "mean": 1.19, "tensor": [[1.18, 0, 0.01], [0, 1.18, 0], [0.03, 0, 1.21]]}, {"site": "K3", "mean": 1.22, "tensor": [[1.37, 0, 0.04], [0, 1.15, 0], [0.03, 0, 1.14]]}, {"site": "Ho", "mean": 3.89, "tensor": [[3.2, 0, 0.05], [0, 4.14, 0], [0.18, 0, 4.33]]}, {"site": "P1", "mean": 3.17, "tensor": [[2.62, 0, 0], [0, 3.51, 0], [-0.32, 0, 3.4]]}, {"site": "P2", "mean": 3.54, "tensor": [[3.34, 0, 0.01], [0, 3.64, 0], [0.08, 0, 3.63]]}, {"site": "O1", "mean": -1.68, "tensor": [[-1.6, 0, -0.29], [0, -1.26, 0], [-0.14, 0, -2.17]]}, {"site": "O2", "mean": -1.65, "tensor": [[-1.83, 0, 0.21], [0, -1.33, 0], [0.29, 0, -1.78]]}, {"site": "O3", "mean": -1.86, "tensor": [[-1.45, 0, 0.51], [0, -1.33, 0], [0.55, 0, -2.81]]}, {"site": "O4", "mean": -1.67, "tensor": [[-2.36, 0, 0.02], [0, -1.29, 0], [-0.01, 0, -1.35]]}, {"site": "O5", "mean": -1.77, "tensor": [[-1.4, 0.06, 0.05], [0.08, -2.29, 0.56], [0.03, 0.59, -1.63]]}, {"site": "O6", "mean": -1.93, "tensor": [[-1.52, 0.55, -0.39], [0.66, -2.5, 0.78], [-0.42, 0.72, -1.77]]}]}, "ground_state": {"method": "r²SCAN", "program": "our DFT code", "energy_above_hull_meV_per_atom": 0, "magnetic_order_without_4f_moments": "none"}, "run_times": {"this_property": ["Our DFT code, HSE06 single point (28 atoms, 8 k-points): 66 s on 16 vCPUs (Intel Xeon).", "Our DFT code, HSE06 DFPT permittivity and Born charges with their ground state (28 atoms, 8 k-points): 6.7 min on 16 vCPUs (Intel Xeon).", "Together these used 2.1 vCPU-hours."]}}